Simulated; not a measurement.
{"formula": "Mg2CdTeSe2", "space_group": "Cmc2_1", "property": "lattice thermal conductivity", "of": {"temperature_K": 300}, "method": {"name": "the phonons' Boltzmann equation with three-phonon, four-phonon and isotope scattering, and wave-like tunnelling between branches, on forces from r²SCAN+rVV10", "program": "The DFT code, phono3py 4.13 and FourPhonon 1.3, with our own scripts for the force constants", "known_error": "In our test of r²SCAN near 300 K on 44 crystals that are bonded in three dimensions, it lay typically 13% above single crystals' measured values and 50% above polycrystals', and one in ten was off by a factor of 2."}, "notes": ["Mg and Cd are ordered here on sites with like surroundings, over which a real sample may mix them at random. The conductivity is the ordered model's. Scattering by disorder is left out, so the disordered alloy's may be several times lower, above all where it mixes unlike masses.", "The conductivity is a mean over directions, for the perfect lattice as it is at 0 K, whether or not that survives to this temperature.", "The force constants were fitted to the forces in 118 randomly displaced supercells, with Born charges found by perturbation theory with r²SCAN.", "The strongest bonds set the cubic forces' share, which says little of a loosely held atom.", "The carriers' medians are weighted by the heat that each mode carries, and that of the free path needn't be the product of the other two. These medians follow whichever modes still carry the heat, so more scattering can raise them.", "Branches are counted from the lowest at each wavevector.", "The phonons' mesh has 810 wavevectors, and a listed mode's share of the heat is that of all its equivalent wavevectors together. The modes nearest Γ also stand for the longer waves that the mesh misses, so their shares, and those of the lowest frequencies, depend on the mesh.", "Tunnelling between branches is in the conductivity, and is left out of the shares of the heat and of the medians.", "The grains' walls are taken to scatter every phonon. The values by axis within one grain have the bulk crystal's tunnelling.", "Wavevectors q are in the reciprocal axes of the conventional cell.", "The values leave out spin–orbit coupling.", "The remaining notes are on the crystal's structure and ground state.", "The gap in r²SCAN+rVV10 is typically 20 to 30% too narrow, by our tests.", "With spin–orbit coupling a gap in r²SCAN+rVV10 is usually too narrow, so it needn't be nearer the real one than the gap without."], "structure": {"cell": {"a": 13.077, "b": 7.498, "c": 7.064}, "sites": [["Mg", "8b", 0.1778, 0.156, 0], ["Cd", "4a", 0, 0.3163, 0.4743], ["Te", "4a", 0, 0.3206, 0.8734], ["Se", "8b", 0.1733, 0.1613, 0.3641]], "relaxed_in": "r²SCAN+rVV10", "starting_structure": "a calculated one from the Alexandria database"}, "values": {"conductivity_W_per_m_K": 4.4, "conductivity_by_axis_W_per_m_K": {"a": 3.9, "b": 4.3, "c": 5.0}, "isotopically_pure_conductivity_W_per_m_K": 4.5, "conductivity_in_100_nm_grains_W_per_m_K": 2.4, "conductivity_by_axis_within_one_100_nm_grain_W_per_m_K": {"a": 1.9, "b": 2.2, "c": 2.9}, "frequency_below_which_heat_is_carried_in_100_nm_grains_cm-1": {"50%": 47, "90%": 113}, "percent_of_heat_by_the_lowest_three_branches_in_100_nm_grains": 45, "lattice_thermal_diffusivity_mm2_per_s": 3.3, "isochoric_heat_capacity_MJ_per_m3_K": 1.35, "heat_carriers": {"median_free_path_nm": 88, "median_speed_km_per_s": 1.7, "median_lifetime_ps": 50, "percent_of_heat_capacity_that_carries_half_the_heat": 0.75}, "frequency_below_which_heat_is_carried_cm-1": {"50%": 28, "90%": 91}, "percent_of_heat_by_frequency_cm-1": {"0 to 20": 29, "20 to 40": 37, "40 to 60": 10, "60 to 80": 9, "80 to 100": 7, "100 to 120": 4, "over 120": 4}, "percent_of_heat_by_branch": {"1": 23, "2": 25, "3": 21, "4": 2, "5": 2, "6": 2, "7 to 36": 25}, "modes_that_carry_the_most_heat": [{"branch": 3, "at": "q = (1/5, 0, 0)", "equivalent_wavevectors": 2, "frequency_cm-1": 20, "speed_km_per_s": 3.8, "lifetime_ps": 170, "percent_of_heat": 3.2}, {"branch": 3, "at": "q = (0, 1/9, 0)", "equivalent_wavevectors": 2, "frequency_cm-1": 19, "speed_km_per_s": 3.8, "lifetime_ps": 160, "percent_of_heat": 2.8}, {"branch": 3, "at": "q = (0, 1/9, 1/9)", "equivalent_wavevectors": 4, "frequency_cm-1": 27, "speed_km_per_s": 3.5, "lifetime_ps": 90, "percent_of_heat": 2.4}, {"branch": 3, "at": "q = (1/5, 1/9, 1/9)", "equivalent_wavevectors": 8, "frequency_cm-1": 33, "speed_km_per_s": 3.3, "lifetime_ps": 56, "percent_of_heat": 2.4}, {"branch": 3, "at": "q = (0, 0, 1/9)", "equivalent_wavevectors": 2, "frequency_cm-1": 23, "speed_km_per_s": 4.1, "lifetime_ps": 97, "percent_of_heat": 2.1}, {"branch": 2, "at": "q = (1/5, 1/9, 1/9)", "equivalent_wavevectors": 8, "frequency_cm-1": 17, "speed_km_per_s": 2.1, "lifetime_ps": 120, "percent_of_heat": 2.1}, {"branch": 3, "at": "q = (1/5, 0, 1/9)", "equivalent_wavevectors": 4, "frequency_cm-1": 28, "speed_km_per_s": 3.5, "lifetime_ps": 74, "percent_of_heat": 2.0}, {"branch": 1, "at": "q = (1/5, 0, 0)", "equivalent_wavevectors": 2, "frequency_cm-1": 9, "speed_km_per_s": 1.7, "lifetime_ps": 520, "percent_of_heat": 1.9}], "heat_capacity_weighted_anharmonic_linewidth_percent_of_frequency": 1.2, "cubic_forces_at_classical_thermal_displacements_percent_of_harmonic": 23, "four_phonon_percent_of_heat_carrying_phonons_scattering": 15, "tunnelling_percent_of_conductivity": 2}, "ground_state": {"method": "r²SCAN+rVV10", "program": "dft", "energy_above_hull_meV_per_atom": 57, "magnetic_order": "none"}, "notes_on_the_results": {"notes": ["The conductivity would be 19% higher without four-phonon scattering, and 1% lower in the relaxation-time approximation.", "Our own correction for the longest sound waves, which phono3py's mesh samples poorly, gives 14% of the conductivity.", "Tunnelling isn't calculated again for the mean values without four-phonon scattering, with one isotope of each element and in grains, but is held at 0.09 W/(m K).", "By the fitted force constants, the lowest optical mode at Γ is 39 cm⁻¹, moving the atoms mostly along b, with 40% of its kinetic energy on Cd, 32% on Te and 21% on Se; and the lowest mode of the waves that double the cell, at q = (0, 0, 1/2), is 33 cm⁻¹, moving the atoms mostly along b, with 38% of its kinetic energy on Cd, 33% on Te and 23% on Se. Under 40 cm⁻¹ the fit can be off by tens of cm⁻¹, and can hide a weak instability.", "A separate calculation of its harmonic spectrum, by frozen waves, found no imaginary mode at its own wavevectors."]}, "run_times": {"this_property": ["Drawing of randomly displaced supercells: 2 s on 4 vCPUs (Intel Xeon).", "r²SCAN+rVV10 single point, 39 runs: from 10 s (48 atoms, 6 k-points) to 1.9 min (60 atoms, 12 k-points) on 16 vCPUs, summing to 16 min.", "r²SCAN+rVV10 single point, 76 runs: from 21 s (36 atoms, 2×2×2 k-mesh) to 6.5 min (60 atoms, 2×2×2 k-mesh) on 4 vCPUs, summing to 84 min.", "r²SCAN+rVV10 single point, 7 runs: from 3 s (60 atoms, 6 k-points) to 3 s (60 atoms, 9 k-points) on one H100 GPU, summing to 23 s.", "r²SCAN DFPT permittivity and Born charges with their ground state (12 atoms, 48 k-points, further k-points of its own for the field's response): 2.1 min on 4 vCPUs (Intel Xeon 6975P-C).", "phono3py and FourPhonon, phonon Boltzmann transport with three-phonon scattering and randomly sampled four-phonon processes, after a fit of force constants to given forces (12 atoms, 810 three-phonon q-points): 4.5 min on 16 vCPUs (AMD EPYC).", "Together these used 11 vCPU-hours and 23 s of an H100."]}}